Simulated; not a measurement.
{"formula": "Pt2RhIn", "space_group": "I-4m2", "property": "orbital make-up of the electronic states", "method": {"name": "r²SCAN, with Löwdin's projections of the states", "program": "our DFT code", "known_error": "In our tests on 61 crystals, our DFT code and VASP agreed within 0.05 eV on a centre and 1 point on a share nine times in ten, but another choice of orbitals often changes a share by 10 to 60% of itself, and typically moves a centre by 0.1 eV, or by 0.3 for an early metal's d and 0.7 for a metal's p."}, "notes": ["Our DFT code projects the states on free atoms' orbitals, made orthogonal by Löwdin's method, and our own script averages over energy, so counts and shares are approximate.", "A shell's centre is the mean energy of the middle 80% of its filled states, over all its element's atoms, and its marks are the means around their 10% and 90% points. Its count includes its share of the bonds, so a formally empty shell has one too.", "Energies are from the Fermi level, and states are counted down to −12 eV, or −17 for In 5s and In 5p. A shell may have gaps between its marks, so its centre is a mean and needn't be a level. Weight in a distant band can pull a mark far out, and the centre too.", "Densities of states are of both spins, and are converged to about 5%, except beside narrow peaks and in dips. Those at the Fermi level are averaged over about 0.1 eV, so beside a steep edge they take in its tail.", "The rest of the states lies in shells that aren't named, such as most elements' outer s, or in no orbital, as between the atoms. Most metals' empty p shells aren't projected on, so their neighbours' counts and shares take in part of that weight.", "These states are calculated without spin–orbit coupling, which would split In 5p and Pt 5d."], "caution": "The crystal's structure or ground state is in some doubt; see the notes after the results.", "structure": {"cell": {"a": 4.071, "c": 7.687}, "sites": [["Pt", "2a", 0, 0, 0], ["Pt", "2c", 0, 0.5, 0.25], ["Rh", "2b", 0, 0, 0.5], ["In", "2d", 0, 0.5, 0.75]], "relaxed_in": "r²SCAN", "starting_structure": "a calculated one from the Alexandria database"}, "values": {"filled_shells": {"Pt 5d": {"electrons_per_atom": 9.0, "centre_eV": -3.3, "lower_mark_eV": -5.3, "upper_mark_eV": -1.0}, "Rh 4d": {"electrons_per_atom": 8.4, "centre_eV": -2.23, "lower_mark_eV": -4.9, "upper_mark_eV": -0.5}, "In 5s": {"electrons_per_atom": 1.1, "centre_eV": -6.75, "lower_mark_eV": -8.9, "upper_mark_eV": -1.7}, "In 5p": {"electrons_per_atom": 2.1, "centre_eV": -4.31, "lower_mark_eV": -7.0, "upper_mark_eV": -1.3}}, "states_at_the_fermi_level_per_eV_per_atom": 1.0, "mean_states_per_eV_per_atom_in_ranges_from_the_fermi_level": {"−1.5 to 0 eV": 1.13, "−0.3 to 0 eV": 0.96, "0 to 0.3 eV": 0.9, "0 to 1.5 eV": 0.45}, "shares_at_the_fermi_level_percent": {"Pt 5d": 48, "Rh 4d": 42, "In 5p": 5, "In 5s": 1, "the rest": 5}, "states_at_the_fermi_level_per_eV_per_atom_of_its_element": {"Pt 5d": 0.96, "Rh 4d": 1.67, "In 5s": 0.052, "In 5p": 0.2}}, "ground_state": {"method": "r²SCAN", "program": "our DFT code", "energy_above_hull_meV_per_atom": 78, "magnetic_order": "ferromagnetic"}, "notes_on_the_results": {"notes": ["Within 1.5 eV of the Fermi level the density of states, per eV and atom and averaged over about 0.1 eV, is highest (1.70) at −1.45 eV. Within 1.5 eV of the Fermi level it is lowest (0.26) at +1.05 eV.", "The remaining notes are on the crystal's structure and ground state.", "DFT often gives a metal weak moments that the real one lacks, so this one's may not be real.", "The moments vanish in a run with spin–orbit coupling, so the magnetic order that is given may exist only without it."]}, "run_times": {"this_property": ["Our DFT code, r²SCAN single point with density of states (4 atoms, 10×10×10 k-mesh, 18×18×18 k-mesh for the density of states, spin-polarised): 49 s on 16 vCPUs (Intel Xeon)."]}}